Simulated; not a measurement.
{"formula": "MnAlO(PO4)", "space_group": "P2_1/c", "property": "altermagnetism and spin splitting", "method": {"name": "r²SCAN+U (U = 1.7 eV on Mn)", "program": "dft", "known_error": "Its classing of a given order agreed with a second analysis for all 137 antiferromagnets in our tests, and r²SCAN overstated the largest splitting by 40% in the one metal that we set against photoemission (Yang et al., arXiv:2405.12575)."}, "notes": ["These values belong to the calculated collinear order, which may well not be the real one, and another order would have others.", "A mean splitting is over a k-mesh with points where symmetry allows no splitting, which in our tests made it typically 5% too low, and can hide most of a small one.", "The remaining notes are on the crystal's structure and ground state.", "In our tests on oxides of divalent Mn or Ni, the gap in r²SCAN with a U was mostly too narrow, by up to 1.8 eV.", "r²SCAN+U can choose the wrong magnetic order, or give one to a crystal that really has none."], "caution": "Some of these results are doubtful; see the notes after them.", "structure": {"cell": {"a": 7.203, "b": 10.587, "c": 5.548, "beta": 97.37}, "sites": [["Mn", "4e", 0.0172, 0.1446, 0.1201], ["Al", "4e", 0.3586, 0.1739, 0.5715], ["P", "4e", 0.2256, 0.5955, 0.9237], ["O", "4e", 0.092, 0.6801, 0.0472], ["O", "4e", 0.1247, 0.5448, 0.6819], ["O", "4e", 0.2689, 0.2319, 0.2857], ["O", "4e", 0.2852, 0.0157, 0.5945], ["O", "4e", 0.3968, 0.6729, 0.8767]], "relaxed_in": "r²SCAN+U (U = 1.7 eV on Mn)", "starting_structure": "a guess, made by putting other elements into another crystal's structure, and relaxing or resizing it with learned potentials"}, "values": {"is_altermagnet": true, "largest_spin_moment_within_a_sphere_μB": 4.23, "wave_type": "d", "mean_splitting_in_the_top_1_eV_of_filled_states_eV": 0.002, "mean_splitting_in_the_bottom_1_eV_of_empty_states_eV": 0.003, "largest_splitting_in_those_filled_states_eV": 0.013, "is_clearly_below_other_sorts_of_order": false, "best_other_order_less_best_altermagnet_meV_per_magnetic_atom": 0.0}, "ground_state": {"method": "r²SCAN+U", "program": "dft", "energy_above_hull_meV_per_atom": 0, "magnetic_order": "antiferromagnetic"}, "notes_on_the_results": {"notes": ["In the calculated order, spins are parallel out to 3.33 Å, and opposed in all of the Mn–Mn pairs at 3.56 Å. The real crystal's pattern can be another.", "It is an altermagnet, of d-wave type. No translation or inversion takes one spin's atoms to the other's, but a twofold screw rotation does. So the two spins' bands are split, with a sign that changes across two surfaces through Γ. Of the orders that were searched, the best that isn't an altermagnet lies within 0.5 meV per Mn of it, which is too close to rank. That compares the best order of each sort on the structure and k-points of the search's rougher runs, and so leaves out what each gains by relaxing. The two oppose about the same shares of the near pairs of spins, so a list of orders by those shares may show them as one. An order that alternates from cell to cell is no altermagnet. For each of the 7 distinct ways to double the cell, the one that is most like this order was also run, with no atom moved from this order's own relaxed structure. The lowest of those, which alternates across the (100) planes, lies within 0.5 meV per Mn of it, which is too close to rank. The energy that is given for the best other order counts the lowest of the doubled cells too.", "The splittings leave out spin–orbit coupling, and are between each band and the same band of the other spin at its k-point. The largest splitting found in the top 1 eV of the filled states is 0.013 eV, between −0.52 and −0.50 eV from the valence top, at a point near k = (0.3, 0.25, −0.03). Bands are paired in order of energy, which understates a splitting where they cross. Here k is in the reciprocal axes of the conventional cell."]}, "run_times": {"this_property": ["r²SCAN+U single point, 8 runs (spin-polarised): from 23 s (32 atoms, 48 k-points) to 54 s (64 atoms, 24 k-points) on 16 vCPUs (AMD EPYC), summing to 5.5 min."]}}